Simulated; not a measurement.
{"formula": "Rh2Cm2O7", "space_group": "Fd-3m", "property": "relaxed structure and formation energy", "method": {"name": "r²SCAN", "program": "dft", "known_error": "On compounds of Pa to Cm in our tests, with or without rVV10, it missed over 50 measured formation enthalpies by 0.07 to 0.08 eV per atom and 147 volumes by 2.2% on average."}, "notes": ["DFT took every step of the relaxation. No distortion of lower symmetry was looked for, except any that an order of spins or orbitals brings, so the crystal may be unstable against one.", "The values with spin–orbit coupling rest on a further run, with no atom moved and the spins started along c. All the others leave it out. With Pa to Cm we haven't tested the coupling's effect on the formation energy against measurement, and it can differ much between functionals and between programs.", "The hull is built from a list of measured and predicted phases of these elements, in the same method. Most of those were relaxed by a learned potential and then loosely by DFT, which in a few left the potential's cell as it was.", "In our tests the cohesive energies of 22 transition metals missed by 0.4 eV per atom on average, and a compound carries its elements' errors in proportion.", "In our tests the cohesive energies of Th to Cm missed by up to 1 eV per atom.", "The density takes Cm's mass number as 247.", "The states at the Fermi level are averaged over about 0.1 eV.", "A label such as O1 counts that element's sites, in the structure's order.", "The formation energy is relative to fcc Rh, antiferromagnetic distorted double hcp Cm and O₂ molecules.", "Our list of phases has no other structure of this formula, so none was compared.", "Nearly all the compounds of Cm from which the hull is built are copies of like elements' compounds, so a missing competing phase is likelier than usual.", "Curium has no stable isotope, so this crystal is radioactive.", "Without a U, r²SCAN can turn an insulating oxide or halide with moments into a metal.", "The magnetic orders were compared without spin–orbit coupling, which is strong on Rh, and can change which is lowest.", "r²SCAN can give a metal moments that are too large, or that the real one lacks, and can choose the wrong order."], "caution": "Some of these results are doubtful; see the notes after them.", "values": {"formation_energy_eV_per_atom": -2.149, "energy_above_hull_meV_per_atom": 0, "cohesive_energy_eV_per_atom": 5.63, "band_gap_eV": 0.0, "states_at_fermi_level_per_eV_per_atom": 0.28, "unenhanced_sommerfeld_coefficient_mJ_per_K2_per_mol_of_atoms": 0.65, "density_g_per_cm3": 9.9, "volume_Å3_per_atom": 12.39, "magnetic_order": "ferrimagnetic", "kind_of_order_is_decided_in_this_method": false, "net_moment_μB_per_formula_unit": 12.0, "formation_energy_with_spin_orbit_eV_per_atom": -2.147, "band_gap_with_spin_orbit_eV": 0.0, "states_at_fermi_level_with_spin_orbit_per_eV_per_atom": 0.31, "dimensions_of_bonding": 3, "is_polar": false, "nearest_neighbours_Å": {"Rh–O": 2.01, "Cm–O": 2.23}, "neighbours": {"Rh": "6 O at 2.01 Å [RhO₆ octahedron, angles 82 to 98°]", "Cm": "8 O (2 at 2.23 and 6 at 2.51 Å, the nearest two 180° apart)", "O1": "4 Cm at 2.23 Å", "O2": "2 Rh at 2.01 Å (130° apart) and 2 Cm at 2.51 Å"}, "shortest_distances_of_other_pairs_Å": {"Rh–Rh": 3.64, "Rh–Cm": 3.64, "Cm–Cm": 3.64}, "lowest_mixture_of_other_formulas": [{"formula": "Rh2Cm5O12", "space_group": "C2/m", "share_of_atoms": 0.576, "formation_energy_eV_per_atom": -2.679, "structure_is_by_analogy": true}, {"formula": "Rh2CmO5", "space_group": "Pnma", "share_of_atoms": 0.242, "formation_energy_eV_per_atom": -1.783, "structure_is_by_analogy": true}, {"formula": "RhO2", "space_group": "P4_2/mnm", "share_of_atoms": 0.182, "formation_energy_eV_per_atom": -0.956, "structure_is_from": "the Materials Project"}], "energy_above_that_mixture_meV_per_atom": 0}, "structure": {"origin_choice": 2, "cell": {"a": 10.291}, "sites": [["Rh", "16c", 0, 0, 0], ["Cm", "16d", 0.5, 0.5, 0.5], ["O", "8b", 0.375, 0.375, 0.375], ["O", "48f", 0.3326, 0.125, 0.125]], "relaxed_in": "r²SCAN", "before_relaxation": {"source": "a guess, made by putting other elements into another crystal's structure, with its cell estimated from like compounds, by learned potentials and a fit to DFT's volumes", "space_group": "Fd-3m", "origin_choice": 2, "cell": {"a": 10.304}, "sites": [["Rh", "16c", 0, 0, 0], ["Cm", "16d", 0.5, 0.5, 0.5], ["O", "8b", 0.375, 0.375, 0.375], ["O", "48f", 0.3337, 0.125, 0.125]]}}, "notes_on_the_results": {"notes": ["Through its 6 O, Rh shares edges with 6 Cm, and corners with 6 Rh (Rh–O–Rh 130°). Through its 8 O, Cm shares edges with 6 Rh and 6 Cm.", "The relaxed crystal is itself among the listed phases, one built by analogy with a form of Sm₂Rh₂O₇.", "The magnetic order is undecided, since the lowest states are too close to rank with confidence."]}, "run_times": {"relaxation_and_ground_state": ["r²SCAN single point, 4 runs (22 atoms, spin-polarised): from 35 s (5×5×5 k-mesh, light settings) to 44 s (4×4×4 k-mesh) on 4 vCPUs (Intel Xeon), summing to 2.6 min.", "r²SCAN single point, 24 runs (spin-polarised): from 21 s (22 atoms, 5×5×5 k-mesh, light settings) to 4.6 min (44 atoms, 216 k-points) on 16 vCPUs (Intel Xeon), summing to 23 min.", "r²SCAN relaxation, 3 runs (spin-polarised): from 41 s (22 atoms, 5×5×5 k-mesh, 4 steps) to 6.5 min (44 atoms, 72 k-points, 6 steps) on 16 vCPUs (Intel Xeon), summing to 8.1 min.", "r²SCAN single point with band energies, 2 runs (22 atoms, 432 k-points, spin-polarised): 53 s (bands at 18 k-points) and 56 s (bands at 47 k-points) on 16 vCPUs (Intel Xeon).", "r²SCAN single point with density of states (22 atoms, 4×4×4 k-mesh, 8×8×8 k-mesh for the density of states, spin-polarised): 25 s on 16 vCPUs (Intel Xeon).", "r²SCAN+SOC single point with density of states (22 atoms, 4×4×4 k-mesh, 8×8×8 k-mesh for the density of states): 5.5 min on 16 vCPUs (Intel Xeon).", "Together these used 11 vCPU-hours."]}}